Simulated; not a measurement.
{"formula": "Mg4Pd2In", "space_group": "P6_3/mmc", "property": "orbital make-up of the electronic states", "method": {"name": "r²SCAN, with Löwdin's projections of the states", "program": "our DFT code", "known_error": "In our tests on 61 crystals, our DFT code and VASP agreed within 0.05 eV on a centre and 1 point on a share nine times in ten, but another choice of orbitals often changes a share by 10 to 60% of itself, and typically moves a centre by 0.1 eV, or by 0.3 for an early metal's d and 0.7 for a metal's p."}, "notes": ["Our DFT code projects the states on free atoms' orbitals, made orthogonal by Löwdin's method, and our own script averages over energy, so counts and shares are approximate.", "A shell's centre is the mean energy of the middle 80% of its filled states, over all its element's atoms, and its marks are the means around their 10% and 90% points. Its count includes its share of the bonds, so a formally empty shell has one too.", "Energies are from the Fermi level, and states are counted down to −12 eV, or −17 for In 5s and In 5p. A shell may have gaps between its marks, so its centre is a mean and needn't be a level. Weight in a distant band can pull a mark far out, and the centre too.", "Densities of states are of both spins, and are converged to about 5%, except beside narrow peaks and in dips. Those at the Fermi level are averaged over about 0.1 eV, so beside a steep edge they take in its tail.", "These states are calculated without spin–orbit coupling, which would split In 5p."], "caution": "Some of these results are doubtful; see the notes after them.", "structure": {"cell": {"a": 4.66, "c": 14.041}, "sites": [["Mg", "2a", 0, 0, 0], ["Mg", "2c", "1/3", "2/3", 0.25], ["Mg", "4f", "1/3", "2/3", 0.628], ["Pd", "4f", "1/3", "2/3", 0.0581], ["In", "2b", 0, 0, 0.25]], "relaxed_in": "r²SCAN", "starting_structure": "a calculated one from the Alexandria database"}, "values": {"filled_shells": {"Pd 4d": {"electrons_per_atom": 9.7, "centre_eV": -2.93, "lower_mark_eV": -3.9, "upper_mark_eV": -1.9}, "In 5s": {"electrons_per_atom": 1.6, "centre_eV": -5.7, "lower_mark_eV": -7.8, "upper_mark_eV": -1.7}, "In 5p": {"electrons_per_atom": 3.5, "centre_eV": -2.48, "lower_mark_eV": -5.1, "upper_mark_eV": -0.4}}, "states_at_the_fermi_level_per_eV_per_atom": 0.32, "mean_states_per_eV_per_atom_in_ranges_from_the_fermi_level": {"−1.5 to 0 eV": 0.39, "−0.3 to 0 eV": 0.36, "0 to 0.3 eV": 0.31, "0 to 1.5 eV": 0.28}, "shares_at_the_fermi_level_percent": {"In 5p": 30, "Pd 4d": 12, "In 5s": 2, "the rest": 56}, "states_at_the_fermi_level_per_eV_per_atom_of_its_element": {"Pd 4d": 0.13, "In 5s": 0.046, "In 5p": 0.67}}, "ground_state": {"method": "r²SCAN", "program": "our DFT code", "energy_above_hull_meV_per_atom": 93, "magnetic_order": "none"}, "notes_on_the_results": {"notes": ["Within 1.5 eV of the Fermi level the density of states, per eV and atom and averaged over about 0.1 eV, is highest (0.47) at −1.35 eV. Within 1.5 eV of the Fermi level it is lowest (0.25) at +0.45 eV.", "The rest of the states lies in shells that aren't named, such as most elements' outer s, or in no orbital, as between the atoms. At the Fermi level it is so large that the named shells are a poor description. Most metals' empty p shells aren't projected on, so their neighbours' counts and shares take in part of that weight."]}, "run_times": {"this_property": ["Our DFT code, r²SCAN single point with density of states (14 atoms, 243 k-points, 1,280-point k-mesh for the density of states): 11 s on 16 vCPUs (AMD EPYC)."]}}